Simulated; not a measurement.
{"formula": "RuP4", "space_group": "P-1", "property": "elastic stiffness", "method": {"name": "r²SCAN, from the stresses under strains of about 1% with the atoms relaxed, at 0 K", "program": "dft", "known_error": "In our tests of r²SCAN on semiconductors and insulators without moments, the bulk modulus was typically 6% from the measured one (167 crystals), and the shear modulus 4%, mostly too high (57)."}, "notes": ["The constants are the independent ones, in Voigt's notation, with x along a and y in the plane of a and b.", "The first three moduli are a polycrystal's, as Hill's means of Reuss's and Voigt's bounds, and they give the sound speeds and the Debye temperature. The hydrostatic bulk modulus is a single crystal's, in the limit of zero pressure. The minimum conductivity is Cahill's estimate of what vibrations alone would carry in the same solid fully disordered, at high temperature, and isn't the crystal's.", "An elastically stable crystal can still have unstable vibrations.", "The remaining notes are on the crystal's structure and ground state.", "The gap in r²SCAN is typically 20 to 30% too narrow, by our tests."], "values": {"bulk_modulus_GPa": 157, "shear_modulus_GPa": 116, "young_modulus_GPa": 280, "poisson_ratio": 0.2, "elastically_stable": true, "elastic_constants_GPa": {"C11": 271, "C12": 101, "C13": 97.4, "C22": 276, "C23": 96.6, "C33": 275, "C44": 144, "C55": 144, "C66": 140, "C14": -7.6, "C15": -1.3, "C16": -0.7, "C24": 2.6, "C25": 5.0, "C26": -16.9, "C34": 7.3, "C35": -1.5, "C36": 18.4, "C45": 27.5, "C46": 3.3, "C56": -1.3}, "density_g_per_cm3": 4.79, "hydrostatic_bulk_modulus_GPa": 157, "bulk_modulus_bounds_GPa": [157, 157], "shear_modulus_bounds_GPa": [111, 121], "universal_anisotropy_index": 0.42, "bulk_over_shear_modulus": 1.35, "young_moduli_along_x_y_z_GPa": [218, 220, 221], "linear_compressibilities_along_x_y_z_per_TPa": [2.14, 2.08, 2.15], "longitudinal_sound_speed_km_per_s": 8.07, "transverse_sound_speed_km_per_s": 4.93, "mean_sound_speed_km_per_s": 5.44, "debye_temperature_K": 648, "minimum_lattice_thermal_conductivity_W_per_m_K": 1.6}, "measured": ["Measured: density 4.84 g/cm³ (h (triclinic), 298 K, X-ray density)."], "structure": {"cell": {"a": 4.732, "b": 7.17, "c": 7.548, "alpha": 111.1, "beta": 90.37, "gamma": 100.52}, "sites": [["Ru", "1a", 0, 0, 0], ["Ru", "2i", 0.0587, 0.6265, 0.3291], ["P", "2i", 0.1787, 0.1616, 0.7849], ["P", "2i", 0.2059, 0.7042, 0.876], ["P", "2i", 0.273, 0.4272, 0.4508], ["P", "2i", 0.3409, 0.914, 0.5625], ["P", "2i", 0.3912, 0.1691, 0.2316], ["P", "2i", 0.4016, 0.6318, 0.0993]], "relaxed_in": "r²SCAN", "starting_structure": "a measured one from the Crystallography Open Database"}, "ground_state": {"method": "r²SCAN", "program": "dft", "energy_above_hull_meV_per_atom": 0, "magnetic_order": "none"}, "run_times": {"this_property": ["r²SCAN relaxation in a fixed cell for the elastic constants, 12 runs (15 atoms, 96 k-points): from 15 s to 41 s (both of those: 4 steps) on 16 vCPUs, summing to 5.8 min."]}}